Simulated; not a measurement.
{"material": "P4₂/mnm MoO₂(100) on Pmmn Ag₃Sn(001)", "family": "joints between two conductors", "design": {"substrate": "Ag3Sn", "film": "MoO2 P4_2/mnm", "fit": 1}, "method": "One abrupt interface between two stoichiometric slabs in vacuum, at 0 K, with the film strained to the substrate. Indices are on the axes of each space group's standard setting. Each crystal was relaxed beforehand in r²SCAN+rVV10 in VASP. The learned potential PET-MAD ranked its faces and endings, and with D3 chose the arrangement, and but for magnetic metals and some other magnets set the film's thinning and inner displacements and each slab's far face, which DFT holds as they are. r²SCAN+rVV10 in our DFT code (PAW, 480 eV, dipole correction) relaxed up to 6 Å on each side of the interface, and the same atoms of each slab alone, for up to three pairs of endings. The values are those of the pair with the highest work of separation less the cost of its two cuts, which is the potential's less what the bare slabs gain in DFT.", "check_against_measurements": {"summary": "The works were compared with published values for 30 pairs. The 6 pairs of solid elements, whose values rest on estimated surface energies, were 0.27 J/m² off (root mean square), but the 24 of a metal on a carbide, nitride or boride, mostly measured as liquid drops and then raised by 28% (the median by which the solid metals' calculated surface energies exceed their liquids' measured surface tensions), were 1.3 J/m² too high on average, and their differences hardly beat predicting none (1.15 against 1.26 J/m²). The work functions of 41 faces, nearly all of elements, were 0.31 eV off, and 0.11 eV too low on average. Works between other compounds, and the distance, are unchecked. About a fifth of the library was added after this comparison: most of its magnets, ordered alloys and semimetals, every crystal of over 24 atoms, and those with Pr, Nd or a noble gas.", "properties": {"work of separation": {"bar": "missed, with an error in a change of 1.18 J/m², against a bar of 0.45 and 1.44 for predicting no change", "least_change_taken_as_resolved": "1.45 J/m²"}, "contact potential": {"bar": "missed, with an error in a change of 0.41 eV, against a bar of 0.30 and 0.82 for predicting no change", "least_change_taken_as_resolved": "0.45 eV"}}}, "warnings": ["MoO₂ is taken to have no magnetic order, and so has no spin here, whether or not r²SCAN would give it a moment.", "Nothing tests how far the two crystals would react in time, or whether this interface could be grown. Other faces, endings or oxygen contents can give very different values."], "substrate": {"formula": "Ag3Sn", "space_group": "Pmmn", "lattice_lengths_A": [4.764, 6.022, 5.165], "face": "(001)", "cells_in_the_ending": 1, "outer_planes_before_relaxing": "AgSn, Ag₂ at 0.9 Å, Ag₂ at 2.6 Å", "on_the_relaxed_bare_face": "each element's outermost atom lies at a depth of 0.0 Å for Sn and 0.3 Å for Ag", "bare_work_function_eV": 4.44}, "film": {"formula": "MoO2", "space_group": "P4_2/mnm", "lattice_lengths_A": [4.912, 4.912, 2.706], "face": "(100)", "cells_in_the_ending": 1, "outer_planes_before_relaxing": "O, Mo at 1.1 Å, O at 2.1 Å, O at 2.5 Å", "on_the_relaxed_bare_face": "each element's outermost atom lies at a depth of 0.0 Å for O and 1.4 Å for Mo", "note": "The lattice lengths are the unstrained crystal's, and the bare levels the strained film's.", "bare_work_function_eV": 6.34}, "fit": "7 cells of MoO₂(100) on 3 of Ag₃Sn(001), with [010] along [100], in 86.1 Å² and 177 atoms; the film is strained by −3.0% and −4.6% in the plane and +4.0% along its normal", "values": {"work_of_separation_J_per_m2": 0.79, "shortest_distance_across_A": 2.16, "contact_potential_eV": 1.9}, "standard_errors": {}, "definitions": {"work_of_separation_J_per_m2": "The energy to part the interface into two relaxed slabs, with the film still strained.", "shortest_distance_across_A": "The shortest distance between an atom of the substrate and one of the film.", "contact_potential_eV": "The film's work function less the substrate's, on the bare faces that join."}, "search": ["the learned potential PET-MAD, with D3's dispersion, relaxed 32 placings, and has a work of separation of 0.62 J/m² for this one", "Ag₃Sn ends, before relaxing and in one cell of its face, in AgSn, Ag₂ at 0.9 Å, Ag₂ at 2.6 Å", "MoO₂ ends, before relaxing and in one cell of its face, in O, Mo at 1.1 Å, O at 2.1 Å, O at 2.5 Å"], "other_endings": [], "bonding": "shortest distance across 2.16 Å (O–Sn, the film's atom first); contacts within 1.17 times their covalent radii and 0.7 Å of both atoms' shortest: O–Sn 3.5 per nm² at 2.16–2.24 Å, O–Ag 2.3 per nm² at 2.33–2.35 Å", "structure": {"cell_A": [[4.764, 0.0, 0.0], [0.0, 18.065, 0.0], [0.0, 0.0, 43.2]], "symbols": "Sn Ag Ag Ag Ag Ag Ag Sn Sn Ag Ag Ag Ag Ag Ag Sn Sn Ag Ag Ag Ag Ag Ag Sn Sn Ag Ag Ag Ag Ag Ag Sn Sn Ag Ag Ag Ag Ag Ag Sn Sn Ag Ag Ag Ag Ag Ag Sn Sn Ag Ag Ag Ag Ag Ag Sn Sn Ag Ag Ag Ag Ag Ag Sn Sn Ag Ag Ag Ag Ag Ag Sn O Mo O O Mo O O Mo O O Mo O O Mo O O Mo O O Mo O O Mo O O Mo O O Mo O O Mo O O Mo O O Mo O O Mo O O Mo O O Mo O O Mo O O Mo O O Mo O O Mo O O Mo O O Mo O O Mo O O Mo O O Mo O O Mo O O Mo O O Mo O O Mo O O Mo O O Mo O O Mo O O Mo O O Mo O O Mo O", "substrate_atoms": 72, "positions_from_the_learned_potential_A": [[2.38, 0.0, 7.19], [2.38, 3.01, 7.42], [0.0, 1.47, 8.06], [0.0, 4.55, 8.07], [2.38, 1.47, 9.81], [2.38, 4.54, 9.82], [4.76, 18.06, 10.62], [4.76, 3.01, 10.67], [2.38, 0.0, 12.4], [2.38, 3.01, 12.42], [0.0, 1.5, 13.27], [0.0, 4.52, 13.27], [2.38, 1.51, 14.95], [2.38, 4.52, 14.95], [0.0, 0.0, 15.8], [0.0, 3.01, 15.82], [2.38, 0.01, 17.62], [2.38, 3.01, 17.58], [4.76, 1.52, 18.4], [4.75, 4.53, 18.39], [2.37, 1.58, 20.19], [2.36, 4.51, 20.13], [4.74, 0.0, 20.83], [4.72, 3.11, 21.05], [2.38, 6.02, 7.19], [2.38, 9.03, 7.42], [0.0, 7.49, 8.06], [0.0, 10.57, 8.07], [2.38, 7.5, 9.81], [2.38, 10.57, 9.82], [4.76, 6.02, 10.62], [4.76, 9.03, 10.67], [2.38, 6.02, 12.4], [2.38, 9.03, 12.42], [0.0, 7.53, 13.27], [0.0, 10.54, 13.27], [2.38, 7.53, 14.95], [2.38, 10.54, 14.95], [0.0, 6.02, 15.8], [0.0, 9.03, 15.82], [2.37, 6.03, 17.57], [2.38, 9.03, 17.56], [4.75, 7.54, 18.37], [4.76, 10.52, 18.36], [2.36, 7.58, 20.13], [2.36, 10.47, 20.14], [4.73, 6.07, 20.79], [4.72, 9.02, 21.05], [2.38, 12.04, 7.19], [2.38, 15.05, 7.42], [0.0, 13.52, 8.06], [0.0, 16.59, 8.07], [2.38, 13.52, 9.81], [2.38, 16.59, 9.82], [4.76, 12.04, 10.62], [4.76, 15.05, 10.67], [2.38, 12.04, 12.4], [2.38, 15.05, 12.42], [0.0, 13.55, 13.27], [0.0, 16.56, 13.27], [2.38, 13.55, 14.95], [2.38, 16.56, 14.95], [0.0, 12.04, 15.8], [0.0, 15.05, 15.82], [2.38, 12.03, 17.57], [2.38, 15.06, 17.58], [0.01, 13.53, 18.39], [4.76, 16.56, 18.4], [2.39, 13.55, 20.12], [2.37, 16.49, 20.19], [4.75, 11.96, 20.79], [4.76, 14.96, 21.03], [0.9, 3.78, 36.01], [0.62, 2.49, 34.64], [4.15, 3.78, 33.83], [1.86, 2.49, 33.28], [2.98, 3.78, 32.14], [4.11, 2.49, 31.13], [1.72, 3.78, 30.72], [0.62, 2.49, 29.62], [4.26, 3.78, 28.55], [1.89, 2.49, 28.07], [3.02, 3.83, 27.1], [4.15, 2.47, 26.01], [1.81, 3.78, 25.43], [0.61, 2.42, 24.64], [0.17, 3.71, 23.23], [0.9, 6.36, 36.01], [0.62, 5.07, 34.64], [4.15, 6.36, 33.83], [1.86, 5.07, 33.28], [2.98, 6.36, 32.14], [4.11, 5.07, 31.13], [1.72, 6.36, 30.72], [0.62, 5.07, 29.62], [4.26, 6.36, 28.58], [1.86, 5.07, 28.11], [3.03, 6.36, 27.1], [4.16, 5.08, 25.95], [1.88, 6.36, 25.42], [0.62, 5.12, 24.57], [0.44, 6.34, 23.07], [0.9, 8.94, 36.01], [0.62, 7.65, 34.64], [4.15, 8.94, 33.83], [1.86, 7.65, 33.28], [2.98, 8.94, 32.14], [4.11, 7.65, 31.13], [1.72, 8.94, 30.72], [0.62, 7.65, 29.62], [4.26, 8.94, 28.53], [1.86, 7.65, 28.1], [3.01, 8.89, 27.09], [4.15, 7.63, 25.94], [1.77, 8.95, 25.43], [0.61, 7.57, 24.57], [0.12, 8.96, 23.24], [0.9, 11.52, 36.01], [0.62, 10.23, 34.64], [4.15, 11.52, 33.83], [1.86, 10.23, 33.28], [2.98, 11.52, 32.14], [4.11, 10.23, 31.13], [1.72, 11.52, 30.72], [0.62, 10.23, 29.62], [4.26, 11.52, 28.58], [1.89, 10.22, 28.07], [3.03, 11.58, 27.1], [4.12, 10.25, 25.97], [1.87, 11.53, 25.43], [0.59, 10.33, 24.61], [0.44, 11.52, 23.09], [0.9, 14.1, 36.01], [0.62, 12.81, 34.64], [4.15, 14.1, 33.83], [1.86, 12.81, 33.28], [2.98, 14.1, 32.14], [4.11, 12.81, 31.13], [1.72, 14.1, 30.72], [0.62, 12.81, 29.62], [4.25, 14.1, 28.57], [1.84, 12.81, 28.12], [3.03, 14.01, 27.11], [4.18, 12.81, 25.98], [1.88, 14.11, 25.41], [0.64, 12.81, 24.56], [0.34, 14.19, 23.13], [0.9, 16.68, 36.01], [0.62, 15.39, 34.64], [4.15, 16.68, 33.83], [1.86, 15.39, 33.28], [2.98, 16.68, 32.14], [4.11, 15.39, 31.13], [1.72, 16.68, 30.72], [0.62, 15.39, 29.62], [4.25, 16.69, 28.58], [1.9, 15.39, 28.05], [3.02, 16.77, 27.12], [4.13, 15.39, 26.04], [1.85, 16.68, 25.44], [0.59, 15.36, 24.66], [0.27, 16.68, 23.26], [0.9, 1.2, 36.01], [0.62, 17.97, 34.64], [4.15, 1.2, 33.83], [1.86, 17.97, 33.28], [2.98, 1.2, 32.14], [4.11, 17.97, 31.13], [1.72, 1.2, 30.72], [0.62, 17.97, 29.62], [4.25, 1.2, 28.58], [1.83, 17.98, 28.11], [3.03, 1.13, 27.13], [4.2, 17.98, 26.01], [1.93, 1.2, 25.39], [0.65, 18.0, 24.61], [0.43, 1.18, 23.15]], "relaxed_positions_A": [[2.38, 0.0, 7.19], [2.38, 3.01, 7.42], [0.0, 1.47, 8.06], [0.0, 4.55, 8.07], [2.38, 1.47, 9.81], [2.38, 4.54, 9.82], [4.76, 18.06, 10.62], [4.76, 3.01, 10.67], [2.38, 0.0, 12.4], [2.38, 3.01, 12.42], [0.0, 1.5, 13.27], [0.0, 4.52, 13.27], [2.38, 1.51, 14.95], [2.38, 4.52, 14.95], [0.0, 0.0, 15.8], [0.0, 3.01, 15.82], [2.38, -0.01, 17.68], [2.39, 2.99, 17.56], [4.77, 1.5, 18.44], [4.77, 4.51, 18.39], [2.37, 1.6, 20.2], [2.37, 4.49, 20.13], [4.74, 0.01, 20.89], [4.74, 3.11, 21.02], [2.38, 6.02, 7.19], [2.38, 9.03, 7.42], [0.0, 7.49, 8.06], [0.0, 10.57, 8.07], [2.38, 7.5, 9.81], [2.38, 10.57, 9.82], [4.76, 6.02, 10.62], [4.76, 9.03, 10.67], [2.38, 6.02, 12.4], [2.38, 9.03, 12.42], [0.0, 7.53, 13.27], [0.0, 10.54, 13.27], [2.38, 7.53, 14.95], [2.38, 10.54, 14.95], [0.0, 6.02, 15.8], [0.0, 9.03, 15.82], [2.38, 6.01, 17.6], [2.38, 9.03, 17.53], [4.76, 7.53, 18.36], [4.76, 10.54, 18.36], [2.37, 7.59, 20.11], [2.37, 10.46, 20.12], [4.74, 6.06, 20.8], [4.73, 9.02, 20.94], [2.38, 12.04, 7.19], [2.38, 15.05, 7.42], [0.0, 13.52, 8.06], [0.0, 16.59, 8.07], [2.38, 13.52, 9.81], [2.38, 16.59, 9.82], [4.76, 12.04, 10.62], [4.76, 15.05, 10.67], [2.38, 12.04, 12.4], [2.38, 15.05, 12.42], [0.0, 13.55, 13.27], [0.0, 16.56, 13.27], [2.38, 13.55, 14.95], [2.38, 16.56, 14.95], [0.0, 12.04, 15.8], [0.0, 15.05, 15.82], [2.38, 12.05, 17.61], [2.39, 15.07, 17.57], [0.0, 13.55, 18.4], [4.77, 16.56, 18.45], [2.37, 13.57, 20.14], [2.37, 16.46, 20.21], [4.74, 11.99, 20.81], [4.74, 14.95, 21.04], [0.88, 3.82, 35.91], [0.6, 2.53, 34.54], [4.13, 3.82, 33.72], [1.84, 2.52, 33.17], [2.96, 3.81, 32.04], [4.09, 2.52, 31.02], [1.7, 3.81, 30.61], [0.6, 2.52, 29.51], [4.22, 3.82, 28.47], [1.84, 2.53, 27.97], [3.01, 3.85, 27.0], [4.21, 2.52, 25.97], [1.95, 3.83, 25.22], [0.64, 2.51, 24.58], [0.22, 3.74, 23.13], [0.88, 6.4, 35.91], [0.6, 5.11, 34.54], [4.13, 6.4, 33.72], [1.84, 5.1, 33.17], [2.96, 6.39, 32.04], [4.09, 5.1, 31.02], [1.7, 6.39, 30.61], [0.6, 5.11, 29.51], [4.22, 6.4, 28.48], [1.83, 5.11, 27.99], [3.0, 6.39, 27.0], [4.22, 5.11, 25.92], [1.9, 6.4, 25.28], [0.63, 5.11, 24.51], [0.34, 6.37, 23.08], [0.88, 8.98, 35.91], [0.6, 7.69, 34.54], [4.13, 8.98, 33.72], [1.84, 7.68, 33.17], [2.96, 8.97, 32.04], [4.09, 7.68, 31.02], [1.7, 8.97, 30.61], [0.6, 7.69, 29.51], [4.23, 8.98, 28.46], [1.84, 7.68, 27.99], [3.01, 8.96, 26.99], [4.2, 7.68, 25.91], [1.9, 8.98, 25.25], [0.62, 7.68, 24.51], [0.22, 8.98, 23.08], [0.88, 11.56, 35.91], [0.6, 10.27, 34.54], [4.13, 11.56, 33.72], [1.84, 10.27, 33.17], [2.96, 11.56, 32.04], [4.09, 10.26, 31.02], [1.7, 11.56, 30.61], [0.6, 10.27, 29.51], [4.22, 11.56, 28.48], [1.85, 10.27, 27.98], [3.0, 11.59, 27.0], [4.18, 10.27, 25.92], [1.91, 11.55, 25.27], [0.62, 10.28, 24.52], [0.34, 11.58, 23.09], [0.88, 14.14, 35.91], [0.6, 12.85, 34.54], [4.13, 14.14, 33.72], [1.84, 12.85, 33.17], [2.96, 14.14, 32.04], [4.09, 12.84, 31.02], [1.7, 14.14, 30.61], [0.6, 12.85, 29.51], [4.21, 14.13, 28.48], [1.82, 12.84, 27.99], [3.01, 14.08, 27.01], [4.23, 12.84, 25.93], [1.96, 14.13, 25.21], [0.64, 12.85, 24.51], [0.24, 14.22, 23.13], [0.88, 16.72, 35.91], [0.6, 15.43, 34.54], [4.13, 16.72, 33.72], [1.84, 15.43, 33.17], [2.96, 16.72, 32.04], [4.09, 15.43, 31.02], [1.7, 16.72, 30.61], [0.6, 15.43, 29.51], [4.21, 16.72, 28.49], [1.84, 15.43, 27.96], [3.0, 16.77, 27.02], [4.21, 15.43, 25.98], [1.99, 16.71, 25.23], [0.64, 15.43, 24.59], [0.31, 16.72, 23.19], [0.88, 1.24, 35.91], [0.6, 18.01, 34.54], [4.13, 1.23, 33.72], [1.84, 18.01, 33.17], [2.96, 1.23, 32.04], [4.09, 18.01, 31.02], [1.7, 1.23, 30.61], [0.6, 18.01, 29.51], [4.21, 1.23, 28.49], [1.81, 18.01, 27.99], [3.0, 1.19, 27.02], [4.27, 18.01, 25.99], [1.99, 1.24, 25.22], [0.67, 18.01, 24.58], [0.33, 1.21, 23.17]], "largest_force_eV_per_A": 0.066}, "run_times": ["structure search with the learned potential PET-MAD and D3 (177 atoms): 466 s on 16 vCPUs (AMD EPYC).", "r²SCAN+rVV10 relaxation of a slab in our DFT code, 3 runs (72 to 177 atoms): 196 to 2,839 s each on 16 vCPUs (Intel Xeon).", "r²SCAN+rVV10 single point of a slab in our DFT code (177 atoms): 416 s on 60 vCPUs (Intel Xeon).", "r²SCAN+rVV10 single point of a slab in our DFT code, 2 runs (72 to 105 atoms): 142 to 148 s each on 16 vCPUs (Intel Xeon)."]}